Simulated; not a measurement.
{"formula": "NaLuS2", "space_group": "R-3m", "property": "point defect", "of": {"defect": "Ni on Lu's site"}, "method": {"name": "r²SCAN supercell at one k-point, searched from several starting structures in PBEsol, corrected for its size, and set against HSE06's band edges", "program": "VASP 6.6.1, with our DFT code for the band edges and the permittivity, and pydefect 0.10.1 for the correction", "known_error": "Twenty-nine levels of Ti to Cu, nearly all in tetrahedral semiconductors, were 0.2 eV from measured ones on average, but both in gaps of over 3.5 eV were 0.8 too high; formation energies were 0.5 eV off for Schottky and Frenkel pairs, nearly all in halides, and a like calculation of neutral oxygen vacancies was 0.8 eV off."}, "notes": ["Charges from +1 to −3 were calculated, in a supercell of 48 atoms whose images lie 10.4 Å apart. There, at one mean-value k-point, away from Γ, VASP relaxed 24 defect structures with PBEsol, and then, with r²SCAN, the best at each charge that the defect held. A relaxation stops, often at its first step in the second functional, once it is predicted to gain under 4 meV more in the first or 8 meV in the second, and that gain is counted. One that runs out of steps may have up to 50 meV left. The size correction (after Kumagai and Oba) uses a static permittivity of 8.2 to 14.1 by axis.", "Where Ni has a partly filled d or f shell, its levels are less sure, since r²SCAN misplaces such a shell.", "The remaining notes are on the crystal's structure and ground state.", "The gap in r²SCAN is typically 20 to 30% too narrow, by our tests."], "caution": "Some of these results are doubtful; see the notes after them.", "structure": {"cell": {"a": 3.886, "c": 19.825}, "sites": [["Na", "3a", 0, 0, 0], ["Lu", "3b", 0, 0, 0.5], ["S", "6c", 0, 0, 0.2414]], "relaxed_in": "r²SCAN", "starting_structure": "a measured one from the Crystallography Open Database"}, "values": {"host_band_gap_eV": 3.28, "stable_charges": [1, 0, -1, -2], "transition_levels": [{"charges": "+1/0", "above_valence_band_eV": 0.7, "below_conduction_band_eV": 2.58}, {"charges": "0/-1", "above_valence_band_eV": 0.95, "below_conduction_band_eV": 2.33}, {"charges": "-1/-2", "above_valence_band_eV": 2.95, "below_conduction_band_eV": 0.32}], "formation_energy_with_fermi_level_at_valence_band_top_eV": {"+1": 0.55, "0": 1.25, "-1": 2.2, "-2": 5.16, "-3": 8.55}, "formation_energy_with_fermi_level_in_mid_gap_eV": 0.56, "growth_for_these_energies": {"favours_the_defect": "most", "chemical_potentials_from_elements_at_0_K_eV": {"Ni": -0.82, "Lu": -6.16}, "in_equilibrium_with": ["solid Na₂S from the Materials Project", "solid Ni₃S₄ from the Materials Project", "solid NiS₂ from the Materials Project"]}, "unpaired_electrons": {"+1": 0, "0": 1, "-1": 2, "-2": 1}, "capture_of_a_carrier": {"charge_before": 0, "captures": "electron", "zero_phonon_line_eV": 2.33, "relaxation_energy_eV": 0.76, "mean_phonon_energy_meV": 28, "huang_rhys_factor": 26.8, "classical_barrier_to_nonradiative_capture_eV": 0.82, "emission_peak_if_radiative_eV": 1.57, "emission_width_at_300_K_eV": 0.49}}, "ground_state": {"method": "r²SCAN", "program": "our DFT code", "energy_above_hull_meV_per_atom": 0, "magnetic_order": "none"}, "notes_on_the_results": {"notes": ["Aligned by the mean electrostatic potential, HSE06's valence-band top lies 0.40 eV below r²SCAN's, and its conduction-band bottom 0.20 eV above r²SCAN's, whose gap is 2.68 eV with the supercell's settings. Unless it is said below, a deep level stays put while those edges move, so its depth changes by that edge's shift.", "At a charge of −1, with two unpaired electrons and 82% of the atoms' spin on one Ni, it has 6 S at 2.56 to 2.62 Å, where Lu had 6 S at 2.69 Å. At a charge of −2, with one unpaired electron and 91% of the atoms' spin on one Ni, it has 3 S at 2.25 to 2.28 Å, where Lu had 6 S at 2.69 Å (of which 3 S are now 3.59 to 3.71 Å away), and lies 1.2 Å off the site. At a charge of 0, with one unpaired electron and 76% of the atoms' spin on one Ni, it has 6 S at 2.39 to 2.69 Å, where Lu had 6 S at 2.69 Å. At a charge of +1, it has 6 S at 2.38 Å, where Lu had 6 S at 2.69 Å.", "At a charge of 0 the defect can capture an electron from the conduction-band bottom, which frees 2.33 eV. The atoms then move, by 3.3 amu^½ Å in mass-weighted distance, and give 0.76 eV to phonons, so the emission peaks at 1.57 eV. Of that relaxation, 0.23 eV is the correction for the cell's size, mostly for the ions' polarisation beyond it. The motion and its forces are only those within the cell. By the forces that set off that motion, the phonons' mean energy is 28 meV, and so the Huang–Rhys factor is 27. That makes the band 0.34 eV wide at half its height in the cold, and 0.49 eV at 300 K. The two states' parabolas cross 0.82 eV up, which is the classical barrier to capture without light. Any error in HSE06's gap passes into these energies. Stiff modes rule the phonons' mean energy, so the Huang–Rhys factor is a lower bound. This isn't the light of a transition within Ni's own d or f shells, which wasn't calculated. In our tests in GaN, this method's emission peaks were 0.15 to 0.9 eV too low.", "With the Fermi level less than 1.08 eV below the conduction-band bottom its energy is below zero, so it would form until it had pushed the Fermi level back.", "Only the nearest neighbours are listed, so longer bonds may be left out. HSE06 often makes so wide a gap too narrow, by a few tenths of an eV or, in the widest, by over 2 eV, so levels may lie further from one edge or both than is given, and one just inside the true gap may be missed. The edges' error also passes into the formation energies of charged states, and of those with a shallow or localised carrier."]}, "run_times": {"this_property": ["Our DFT code, r²SCAN single point (4 atoms, 108 k-points): 4 s on 4 vCPUs (Intel Xeon).", "Our DFT code, HSE06 single point (4 atoms, 108 k-points): 8 s on 16 vCPUs (AMD EPYC).", "Our DFT code, r²SCAN single point with band energies (4 atoms, 256 k-points, bands at 4 k-points): 8 s on 4 vCPUs (Intel Xeon).", "Our DFT code, r²SCAN DFPT Γ-point phonons, permittivity and Born charges with their ground state (4 atoms, 108 k-points, further k-points of its own for the field's response): 42 s on 4 vCPUs (Intel Xeon).", "pydefect, finite-size charge corrections, 26 runs: 1 to 4 s each on 4 vCPUs, summing to 72 s.", "Its runs, timed or not, include those on the perfect crystal, and any on an element, but not those behind its hull of competing phases."]}}